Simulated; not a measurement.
{"formula": "Cs2AgInCl6", "space_group": "Fm-3m", "property": "relaxed structure and ground state", "method": {"name": "PBE0", "program": "dft", "in_general": "The crystal is relaxed with density functional theory in a plane-wave PAW code, using PBE0, a hybrid functional with a quarter of exact exchange, with spin. DFT starts from a learned potential's guess (PET-MAD or PET-OMat) where that lies near the starting structure, and from the starting structure too where the guess goes far. A few collinear magnetic orders are tried wherever a moment survives, and the relaxation keeps the starting symmetry unless such an order lowers it. All this is at 0 K, for perfectly ordered crystals, without zero-point energy, spin–orbit coupling, a Hubbard U or long-range dispersion forces. Here r²SCAN relaxes each crystal first and searches its magnetic orders. PBE0 then relaxes it again on a coarser k-mesh, and its energy is corrected to the usual mesh by the change that r²SCAN shows between the two. In HSE06, where we tested it, that leaves an error of about 2 meV per atom in an insulator, and up to 20 in a metal. Where both functionals give a crystal no moments and a gap of over 0.15 eV, and r²SCAN shows that the coarser mesh displaces its structure, that is corrected in the same way."}, "values": {"volume_Å3_per_atom": 29.74, "density_g_per_cm3": 3.91, "formation_energy_eV_per_atom": -1.547, "band_gap_eV": 3.29, "least_direct_gap_eV": 3.29, "magnetic_order": "none"}, "structure": {"cell": {"a": 10.596}, "sites": [["Cs", "8c", 0.25, 0.25, 0.25], ["Ag", "4a", 0, 0, 0], ["In", "4b", 0.5, 0.5, 0.5], ["Cl", "24e", 0.261, 0, 0]], "relaxed_in": "PBE0", "starting_structure": "a measured one from the Crystallography Open Database", "before_relaxation": {"space_group": "Fm-3m", "cell": {"a": 10.469}, "sites": [["Cs", "8c", 0.25, 0.25, 0.25], ["Ag", "4a", 0, 0, 0], ["In", "4b", 0.5, 0.5, 0.5], ["Cl", "24e", 0.2602, 0, 0]]}}, "measured": ["Measured at 213 K: a = 10.469 Å (Tran et al., Materials Horizons, 2017; COD 1546186). The relaxed volume is 3.7% larger. In the measured cell, the relaxed fractional coordinates put every atom within 0.01 Å of its measured place."], "notes_on_the_results": {"notes": ["Relaxed Cs₂AgInCl₆: space group Fm-3m, 10 atoms in the primitive cell, 29.74 Å³ per atom, 3.91 g/cm³", "Neighbours: Cs has 12 Cl at 3.75 Å [CsCl₁₂ cuboctahedron]. Ag has 6 Cl at 2.77 Å [AgCl₆ octahedron]. In has 6 Cl at 2.53 Å [InCl₆ octahedron]. Cl has 1 In at 2.53 Å, 1 Ag at 2.77 Å (In–Cl–Ag 180°) and 4 Cs at 3.75 Å.", "Formation energy: −1.547 eV per atom, from bcc Cs (space group Im-3m), fcc Ag (space group Fm-3m), tetragonal In (space group I4/mmm) and Cl₂ molecules.", "Magnetism: no moments.", "r²SCAN had relaxed the crystal to 29.11 Å³ per atom.", "Band gap (PBE0): 3.29 eV, direct, at Γ. On this structure r²SCAN's gap is 1.76 eV, and direct."]}, "run_times": {"this_calculation": ["r²SCAN single point, 4 runs (10 atoms): from 5 s (16 k-points) to 7 s (5×5×5 k-mesh) on 4 vCPUs (Intel Xeon), summing to 25 s.", "r²SCAN relaxation (10 atoms, 3×3×3 k-mesh, 3 steps): 7 s on 4 vCPUs (Intel Xeon).", "PBE0 relaxation (10 atoms, 16 k-points, 5 steps): 56 s on 16 vCPUs (Intel Xeon).", "r²SCAN single point with band energies, 2 runs (10 atoms, 3×3×3 k-mesh): 8 s (bands at 2 k-points) and 9 s (bands at 20 k-points) on 4 vCPUs (Intel Xeon).", "PBE0 single point (10 atoms, 3×3×3 k-mesh): 7 s on 16 vCPUs (AMD EPYC).", "Together these used 20 vCPU-minutes."]}}